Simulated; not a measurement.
{"formula": "Ru2TiSi", "space_group": "Fm-3m", "property": "relaxed structure and ground state", "method": {"name": "revPBE+D3", "program": "dft", "in_general": "The crystal is relaxed with density functional theory in a plane-wave PAW code, using revPBE+D3, with spin. That is revPBE, a GGA functional, with the D3(BJ) correction for dispersion forces. DFT starts from a learned potential's guess (PET-MAD or PET-OMat) where that lies near the starting structure, and from the starting structure too where the guess goes far. A few collinear magnetic orders are tried wherever a moment survives, and the relaxation keeps the starting symmetry unless such an order lowers it. All this is at 0 K, for perfectly ordered crystals, without zero-point energy, spin–orbit coupling or a Hubbard U."}, "values": {"volume_Å3_per_atom": 12.85, "density_g_per_cm3": 8.98, "formation_energy_eV_per_atom": -1.011, "band_gap_eV": 0.0, "magnetic_order": "none"}, "structure": {"cell": {"a": 5.902}, "sites": [["Ru", "8c", 0.25, 0.25, 0.25], ["Ti", "4a", 0, 0, 0], ["Si", "4b", 0.5, 0.5, 0.5]], "relaxed_in": "revPBE+D3", "starting_structure": "a calculated one from the Materials Cloud three-dimensional crystals database, as copied in the data set Massive Atomic Diversity", "before_relaxation": {"space_group": "Fm-3m", "cell": {"a": 5.933}, "sites": [["Ru", "8c", 0.25, 0.25, 0.25], ["Ti", "4a", 0, 0, 0], ["Si", "4b", 0.5, 0.5, 0.5]]}}, "notes_on_the_results": {"notes": ["Relaxed Ru₂TiSi: space group Fm-3m, 4 atoms in the primitive cell, 12.85 Å³ per atom, 8.98 g/cm³", "Neighbours: Ru has 4 Ti at 2.56 Å, 4 Si at 2.56 Å and 6 Ru at 2.95 Å. Ti has 8 Ru at 2.56 Å and 6 Si at 2.95 Å. Si has 8 Ru at 2.56 Å and 6 Ti at 2.95 Å.", "Formation energy: −1.011 eV per atom, from hcp Ru (space group P6_3/mmc), ω-Ti (space group P6/mmm; revPBE+D3 puts this form 19 meV per atom lower than hcp Ti) and Si (space group Fd-3m).", "Magnetism: no moments. No lower state came from starting with parallel spins.", "Band gap (revPBE+D3): none, as the valence and conduction bands overlap, by at least 0.15 eV. The density of states at the Fermi level, averaged over about 0.1 eV, is 0.03 per eV per atom."]}, "run_times": {"this_calculation": ["The learned potential PET-MAD, first guess at the structure, which DFT may not use (4 atoms): 12 s on 4 vCPUs (Intel Xeon).", "revPBE+D3 single point, 4 runs (4 atoms): from 2 s (9×9×9 k-mesh, light settings) to 3 s (9×9×9 k-mesh, spin-polarised, light settings) on 4 vCPUs (AMD EPYC), summing to 11 s.", "revPBE+D3 relaxation, 2 runs (4 atoms): 3 s (9×9×9 k-mesh, 5 steps) and 5 s (16×16×16 k-mesh, 4 steps) on 4 vCPUs (AMD EPYC).", "revPBE+D3 single point with band energies, 3 runs (4 atoms, 1,024 k-points): from 3 s (bands at 5 k-points) to 5 s (bands at 413 k-points) on 4 vCPUs (AMD EPYC), summing to 12 s.", "s-dftd3, D3 dispersion energies at several volumes (4 atoms): 1 s on 4 vCPUs (AMD EPYC).", "Together these used 2.9 vCPU-minutes."]}}